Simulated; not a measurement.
{"formula": "Cu3Mo2O9", "space_group": "Pnma", "property": "a calculation that gave no result", "of": {"calculation": "magnetocrystalline anisotropy", "settings": {"functional": "r2SCAN", "self-consistent": false}}, "method": {"name": "magnetocrystalline anisotropy, for the crystal as relaxed in r²SCAN+U (U = 3 eV on Cu and 2.7 eV on Mo)", "program": "dft"}, "notes": ["The remaining notes are on the crystal's structure and ground state.", "In our tests on ten oxides and oxychlorides of divalent Cu, the gap in r²SCAN with a U missed measured ones by 0.4 eV on average, and was from 1.0 too narrow to 0.4 too wide.", "r²SCAN+U can choose the wrong magnetic order, or give one to a crystal that really has none."], "structure": {"cell": {"a": 7.74, "b": 6.869, "c": 14.609}, "sites": [["Cu", "4a", 0, 0, 0], ["Cu", "4c", 0.1582, 0.25, 0.1366], ["Cu", "4c", 0.2992, 0.25, 0.9342], ["Mo", "4c", 0.1434, 0.25, 0.3834], ["Mo", "4c", 0.2457, 0.25, 0.6616], ["O", "4c", 0.0406, 0.25, 0.6078], ["O", "4c", 0.0911, 0.25, 0.0095], ["O", "4c", 0.1857, 0.25, 0.2653], ["O", "4c", 0.2158, 0.25, 0.778], ["O", "4c", 0.4226, 0.25, 0.0972], ["O", "8d", 0.1315, 0.5384, 0.1278], ["O", "8d", 0.2365, 0.037, 0.4334]], "relaxed_in": "r²SCAN+U (U = 3 eV on Cu and 2.7 eV on Mo)", "starting_structure": "a measured one from the Crystallography Open Database"}, "ground_state": {"method": "r²SCAN+U", "program": "dft", "energy_above_hull_meV_per_atom": 9, "magnetic_order": "antiferromagnetic"}, "notes_on_the_results": {"notes": ["The anisotropy is not settled, since the spins' response to spin–orbit coupling comes out unstable. An unstable response may be the method's fault, or the calculated collinear order may be no minimum."]}, "run_times": {"this_calculation": ["r²SCAN single point with force-theorem magnetic anisotropy, stopped by an error, 3 runs (56 atoms, 18 k-points, spin-polarised): 11 to 16 min each on 16 vCPUs (AMD EPYC), summing to 39 min."]}}